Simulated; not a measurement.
{"formula": "SrAgO2", "space_group": "P4/mmm", "property": "plasma frequency and Fermi velocity", "method": {"name": "r²SCAN", "program": "The DFT code and BoltzTraP2 26.3.1", "known_error": "In our tests on 28 metals, its plasma frequencies missed the measured ones by 13% in the median and were mostly too high, most of all in the magnets Fe and FeSn, at 1.7 and 2.6 times the measured."}, "notes": ["BoltzTraP2 interpolated the bands from 774 irreducible k-points. The sums over the Fermi surface are at 300 K, without spin–orbit coupling. The plasma frequency is Drude's, unscreened. All electrons are taken to have one mean free path λ, which isn't calculated. Correlations that make electrons heavier are left out."], "caution": "The crystal's structure or ground state is in some doubt; see the notes after the results.", "values": {"plasma_frequency_eV": 4.52, "rms_fermi_velocity_1e5_m_per_s": 8.87, "resistivity_times_mean_free_path_1e-16_ohm_m2": 21.6, "lowest_plasma_frequency_eV": 0.69, "highest_plasma_frequency_eV": 5.52, "resistivity_times_mean_free_path_along_best_axis_1e-16_ohm_m2": 14.5, "resistivity_times_mean_free_path_along_worst_axis_1e-16_ohm_m2": 775}, "structure": {"cell": {"a": 4.198, "c": 3.363}, "sites": [["Ag", "1a", 0, 0, 0], ["Sr", "1d", 0.5, 0.5, 0.5], ["O", "2f", 0, 0.5, 0]], "relaxed_in": "r²SCAN", "starting_structure": "a calculated one from the Alexandria database"}, "ground_state": {"method": "r²SCAN", "program": "dft", "energy_above_hull_meV_per_atom": 0, "magnetic_order": "none"}, "notes_on_the_results": {"notes": ["The plasma frequency is 5.52 eV in the ab plane and 0.69 along c, with a root mean square of 4.52. On their own k-mesh, these sums have 0.15 states per eV and atom at the Fermi level.", "The resistivity times λ is 14.5 × 10⁻¹⁶ Ω m² in the ab plane and 775 along c, with a harmonic mean of 21.6.", "The remaining notes are on the crystal's structure and ground state.", "The crystal's relaxation began in space group Pmma with 8 atoms in the primitive cell, and ended within 0.03 Å of the higher symmetry of space group P4/mmm.", "Learned potentials relaxed some other structures of this formula and put them higher, and DFT didn't calculate them, so one may still be lower.", "By the formula's charges, there are holes on its Ag or its anions, which r²SCAN may spread too far. So the real crystal may have moments or a gap, as most other salts with such holes do in our calculations."]}, "run_times": {"this_property": ["r²SCAN single point with band energies, 5 runs (4 atoms, 768 k-points): from 6 s (bands at 320 k-points) to 17 s (bands at 774 k-points) on 4 vCPUs, summing to 62 s.", "BoltzTraP2, band interpolation and Boltzmann transport, 3 runs (4 atoms, 1 band): from 4 s (125 irreducible k-points) to 5 s (774 irreducible k-points) on 4 vCPUs (AMD EPYC), summing to 13 s.", "Together these used 5.0 vCPU-minutes."]}}